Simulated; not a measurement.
{"formula": "FrSnS3", "space_group": "P-1", "property": "Mössbauer parameters", "of": {"nucleus": "119Sn"}, "method": {"name": "r²SCAN+rVV10", "program": "dft", "known_error": "In our tests its isomer shifts missed 27 measured ones by 0.12 mm/s on average, and its splittings were typically a quarter off, and too large for tin(II)."}, "notes": ["The parameters are for atoms at rest. Velocities are for the γ ray of 23.87 keV. The splitting has the sign of eQVzz, for the excited level's tabulated quadrupole moment Q of −132 mb (Stone, IAEA, INDC(NDS)-0833, 2021).", "The isomer shift is against CaSnO₃ or SnO₂, from the density at the nucleus by a straight line that is fitted to the measured shifts of 27 sites. How well it ranks similar crystals hasn't been tested.", "Spin–orbit coupling is left out, which can move the gradients at and beside Sn. In our tests it moved some heavy elements' by next to nothing, and Bi's in Bi₂Se₃ by over half.", "The remaining notes are on the crystal's structure and ground state.", "Nearly all the compounds of Fr from which the hull is built are copies of like elements' compounds, so a missing competing phase is likelier than usual.", "The gap in r²SCAN+rVV10 is typically 20 to 30% too narrow, by our tests."], "structure": {"cell": {"a": 6.831, "b": 7.164, "c": 7.698, "alpha": 93.82, "beta": 115.42, "gamma": 109.34}, "sites": [["Fr", "2i", 0.2316, 0.179, 0.3724], ["Sn", "2i", 0.2238, 0.5148, 0.9263], ["S", "2i", 0.1685, 0.6063, 0.6054], ["S", "2i", 0.2159, 0.6964, 0.1998], ["S", "2i", 0.344, 0.2312, 0.9495]], "relaxed_in": "r²SCAN+rVV10", "starting_structure": "a guess, made by putting other elements into another crystal's structure, with its cell estimated from like compounds, by learned potentials and a fit to DFT's volumes"}, "values": {"sites": {"Sn": {"isomer_shift_mm_per_s": 1.22, "quadrupole_splitting_mm_per_s": 0.54, "Vzz_1e21_V_per_m2": -6.44, "asymmetry": 0.16, "Vzz_axis": "at 34° to its shortest bond (to S)"}}}, "ground_state": {"method": "r²SCAN+rVV10", "program": "dft", "energy_above_hull_meV_per_atom": 0, "magnetic_order": "none"}, "notes_on_the_results": {"notes": ["By Löwdin's projections, Sn's valence shell holds 1.17 s and 2.00 p electrons, of which the p orbital along the axis of Vzz holds 0.67 electrons, and the two across it 0.66 each on average. These counts move charge from anions to cations, so they compare only between sites with like neighbours, and to about 0.03 electron. In our tests an imbalance of under 0.2 electron followed the gradient poorly. In a few test crystals an s electron was worth about +3.6 mm/s of shift, and a p electron −0.4."]}, "run_times": {"this_property": ["r²SCAN+rVV10 single point with electric field gradients (10 atoms, 144 k-points): 19 s on 16 vCPUs (Intel Xeon).", "r²SCAN+rVV10 single point (10 atoms, 144 k-points): 25 s on 16 vCPUs (Intel Xeon).", "Together these used 12 vCPU-minutes."]}}